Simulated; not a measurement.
{"formula": "SrYScTe4", "space_group": "P2/m", "property": "Bader charges", "method": {"name": "r²SCAN+rVV10, with Bader's analysis of the density", "program": "our DFT code", "known_error": "In our tests on over 100 crystals, our DFT code's and VASP's mean charges of an element differed by 0.01 e in the median, and by about 0.3 e at most, in perchlorates, where our DFT code's match a calculation with all the electrons."}, "notes": ["A Bader charge is not an oxidation state: in a salt it's usually smaller, and in an alloy it also counts how the atoms share the space.", "Our own script averages the atoms' charges, and gives any maximum of the density on a bond between two like atoms of a non-metal or metalloid to those atoms.", "The values leave out spin–orbit coupling.", "The remaining notes are on the crystal's structure and ground state.", "Without spin–orbit coupling, a narrow gap in r²SCAN+rVV10 of a compound of Sb, Te, Hg or Tl can be too wide as well as too narrow.", "With spin–orbit coupling a gap in r²SCAN+rVV10 is usually too narrow, so it needn't be nearer the real one than the gap without."], "values": {"mean_charges_e": {"Sr": 1.48, "Y": 1.85, "Sc": 1.72, "Te": -1.26}, "mean_basin_volumes_Å3": {"Sr": 20.4, "Y": 16.2, "Sc": 12.0, "Te": 47.5}}, "structure": {"cell": {"a": 7.324, "b": 4.351, "c": 7.895, "beta": 107.87}, "sites": [["Sr", "1a", 0, 0, 0], ["Y", "1f", 0, 0.5, 0.5], ["Sc", "1g", 0.5, 0, 0.5], ["Te", "2m", 0.2576, 0, 0.729], ["Te", "2n", 0.2764, 0.5, 0.2731]], "relaxed_in": "r²SCAN+rVV10", "starting_structure": "a calculated one, made by putting other elements into a structure from the Materials Project or the Crystallography Open Database and relaxing it with the learned potential PET-OMat"}, "ground_state": {"method": "r²SCAN+rVV10", "program": "our DFT code", "energy_above_hull_meV_per_atom": 36, "magnetic_order": "none"}, "run_times": {"this_property": ["Our DFT code, r²SCAN+rVV10 single point with Bader charges (7 atoms, 168 k-points): 23 s on 4 vCPUs (AMD EPYC)."]}}